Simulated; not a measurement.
{"material": "amorphous SiO₂/largely crystalline HfO₂ with an oxide layer of 75% Ba and 25% Eu", "family": "dipole layers between amorphous silica and largely crystalline hafnia", "design": {"dopant": "Eu", "codopant": "Ba", "share": 75}, "added_cations_1e14_per_cm2": {"Ba": 5.44, "Eu": 1.81}, "method": "Learned potentials made this structure. NEP89 quenched the two films, and PET-MAD relaxed them, and then, with every mass set to 25 u, melted the middle of the stack at 5000 K, held it at 3200 K for 4.5 ps, cooled it to 1400 K in 9 ps and then to 100 K, and relaxed it. r²SCAN in VASP at 420 eV (PAW, Γ point, dipole correction) then relaxed it for up to 12 steps, towards 0.12 eV/Å. Atoms tagged 0 stayed where the potentials put them, and those tagged 2 moved as one body. A threshold shift is the vacuum step of a blank, which is the same stack with a layer of HfO₂, less this stack's. The learned potential is poor for open 4f shells, so it melted Y in place of Eu, and only the DFT relaxation tells the two apart. There Eu is trivalent, with its 4f electrons held in the core, so their levels are left out of the gap. Our DFT code has no PAW file of Eu, Gd or Yb with 4f in the core, so VASP calculated these cells. The undoped ones are our DFT code's.", "check_against_measurements": "This method missed its check: for six elements, differences between mean shifts were 0.32 V off, where 0.25 was allowed and predicting no change gives 0.44. That supports a large change's direction, and not its size. The other quantities are unchecked. No measured shift was compared for Ba. No measured shift was compared for Eu.", "limits": "There is no silicon channel, gate metal or fixed charge, and the layer was put at the interface by hand. The potentials have no explicit long-range electrostatics. PET-MAD's energies favour large dipoles more than r²SCAN's do, so it probably exaggerates differences between layers. The slab's free faces can set its gap. The melt's height is fixed by an assumed volume for each oxide, which the added thickness mostly repeats.", "note": "This is one small glass. Its step scatters from glass to glass by 0.6 to 1.2 V, depending on the layer, so only the mean of many is a prediction. A state's shares are of its weight inside VASP's PAW spheres, and another division would give other shares.", "zero_of_the_shifts": "The blank only adds HfO₂ to HfO₂, which should shift nothing, yet its vacuum step lies 0.26 ± 0.05 V from that of the stack with no layer, for an unknown cause. So the zero of these shifts is unsure by about that much, and those from the blank were mostly more negative than the measured ones.", "threshold_shift_of_all_cells_V": {"mean": -1.198, "standard_error": 0.086, "cells": 127, "mean_from_the_stack_with_no_layer": -0.934}, "r2SCAN": {"vacuum_step_hafnia_less_silica_eV": -0.273, "slab_gap_eV": 3.706, "highest_filled_state_shares": {"O": 0.94, "Si": 0.0, "Hf": 0.03, "Ba": 0.02, "Eu": 0.0}, "lowest_empty_state_shares": {"O": 0.55, "Si": 0.39, "Hf": 0.0, "Ba": 0.03, "Eu": 0.04}, "threshold_shift_V": -0.274, "largest_force_left_eV_per_angstrom": 0.242, "dopants": {"Ba": {"effective_coordination_number": 5.98, "oxygen_bond_angstrom": 2.74, "share_of_its_oxygens_on_Si": 0.59, "share_of_its_oxygens_on_Hf": 0.59}, "Eu": {"effective_coordination_number": 4.81, "oxygen_bond_angstrom": 2.236, "share_of_its_oxygens_on_Si": 0.62, "share_of_its_oxygens_on_Hf": 0.38}}, "Si_O_Si_bridges": 41, "oxygens_on_one_Si": 14, "O_O_bonds": 0}, "structure_from_the_learned_potentials": {"cell_angstrom": [10.5, 10.5, 30.0], "elements": "O O Si Si O O O O O Si O O O Si Si Si O O Si O Si O O Si O Si O Si O O O O O O O Si Si O Si O Si Si Si O O O Si Si O Si O O O O Si O O Si O O O O O O Si O O O O O Si O Hf O O O O Hf Hf Hf O O O O O Hf O Hf O Hf O O O O Hf Hf O O Hf O O O Hf Hf Hf O O O O Hf O O Hf O O Hf Hf O O O O O O O O Hf O Hf O O O O Hf O O O Hf Hf O Hf O O Hf O Ba Ba O Eu Ba O O Ba Eu Ba O O Ba O O O O", "tags": "01011100010100111110101100111011011000000010000101000001101110110101001122121222111121212111222212121112122211222112112212211112111212212221121211111111111111111", "positions_angstrom": [[4.548, 9.423, 6.493], [9.918, 3.432, 9.618], [1.286, 8.733, 9.102], [0.59, 2.293, 10.039], [3.187, 2.353, 19.542], [3.655, 0.551, 10.473], [8.358, 1.677, 8.664], [8.595, 7.397, 7.957], [8.01, 4.345, 7.769], [4.297, 6.761, 10.454], [7.079, 8.586, 6.004], [0.0, 1.194, 11.063], [4.397, 6.359, 8.88], [4.321, 5.8, 7.384], [3.208, 9.643, 11.11], [10.059, 1.702, 17.13], [9.525, 9.133, 10.209], [5.8, 6.41, 11.042], [7.62, 6.53, 14.519], [0.946, 1.65, 8.646], [9.37, 7.663, 9.423], [2.76, 8.645, 8.415], [6.402, 0.937, 10.113], [4.688, 3.27, 12.782], [8.089, 6.135, 5.778], [7.242, 4.876, 6.424], [8.296, 0.21, 11.818], [3.549, 2.124, 10.154], [0.747, 9.167, 18.768], [6.336, 0.711, 5.522], [5.875, 10.421, 12.601], [3.063, 5.98, 11.157], [6.229, 2.314, 7.561], [4.099, 8.361, 10.669], [1.175, 4.46, 12.684], [0.662, 1.818, 7.035], [0.393, 9.435, 6.428], [3.767, 2.085, 8.496], [6.037, 2.273, 5.963], [2.039, 2.406, 6.459], [8.977, 3.139, 8.233], [6.831, 1.205, 8.562], [9.799, 10.222, 11.435], [0.237, 0.528, 6.129], [6.647, 10.227, 7.941], [4.456, 2.57, 5.823], [3.451, 2.866, 7.078], [6.782, 10.365, 11.32], [1.895, 8.942, 5.986], [2.484, 5.402, 12.624], [9.952, 2.892, 6.95], [6.951, 3.549, 5.452], [3.434, 4.455, 7.36], [9.718, 8.455, 5.835], [8.378, 7.651, 6.37], [3.851, 4.632, 13.173], [2.06, 2.752, 10.551], [3.227, 8.516, 6.841], [6.705, 9.269, 18.778], [2.851, 10.061, 15.274], [3.147, 9.77, 12.69], [3.613, 6.975, 6.514], [8.223, 4.993, 14.452], [4.557, 2.974, 11.125], [6.135, 9.835, 6.443], [6.862, 8.805, 10.813], [0.512, 7.299, 9.279], [3.844, 2.138, 13.589], [0.296, 9.447, 8.041], [5.799, 5.492, 6.818], [7.127, 7.306, 11.349], [1.662, 9.395, 10.53], [1.344, 0.222, 23.018], [5.179, 8.976, 22.539], [2.381, 4.018, 16.847], [10.476, 0.226, 24.491], [1.203, 7.462, 20.876], [9.181, 1.972, 24.119], [1.343, 7.222, 23.017], [9.181, 8.97, 24.121], [2.24, 6.642, 13.634], [0.706, 3.682, 20.742], [3.202, 5.039, 19.765], [9.096, 0.068, 20.352], [5.224, 7.225, 24.497], [1.695, 9.65, 16.897], [8.036, 0.222, 24.547], [4.886, 5.705, 20.384], [2.456, 1.972, 22.735], [10.219, 5.636, 20.235], [5.906, 3.737, 20.756], [9.007, 2.287, 13.773], [10.476, 7.225, 24.492], [8.036, 3.723, 24.546], [3.928, 8.971, 24.122], [6.592, 7.222, 23.023], [0.658, 5.408, 18.567], [10.428, 5.478, 22.534], [10.175, 8.907, 20.452], [7.704, 1.972, 22.735], [8.78, 0.729, 17.473], [9.588, 2.968, 16.267], [7.086, 3.77, 18.898], [1.343, 3.722, 23.018], [5.582, 8.949, 20.415], [8.035, 7.221, 24.548], [5.224, 0.224, 24.496], [7.705, 5.473, 22.734], [6.032, 1.871, 18.824], [4.786, 1.796, 20.418], [7.706, 8.972, 22.735], [5.224, 3.724, 24.497], [3.928, 5.472, 24.123], [6.229, 6.653, 15.296], [0.459, 2.11, 18.47], [3.929, 1.971, 24.124], [7.664, 2.941, 15.084], [7.012, 3.756, 16.895], [10.429, 8.976, 22.535], [5.178, 5.477, 22.54], [8.488, 2.388, 19.751], [10.476, 3.724, 24.49], [2.783, 3.723, 24.546], [10.474, 9.678, 12.791], [4.004, 7.669, 20.166], [7.574, 0.576, 19.087], [3.224, 9.358, 18.108], [6.593, 0.221, 23.024], [6.458, 0.301, 20.935], [8.571, 4.964, 19.397], [5.823, 5.424, 18.666], [2.784, 0.222, 24.546], [2.023, 3.824, 18.751], [10.428, 1.977, 22.533], [2.457, 8.972, 22.731], [1.177, 0.14, 20.901], [9.18, 5.472, 24.12], [6.592, 3.723, 23.023], [5.177, 1.978, 22.539], [10.315, 1.818, 20.402], [9.134, 7.367, 20.011], [2.783, 7.222, 24.545], [2.56, 9.079, 19.915], [2.456, 5.472, 22.733], [8.626, 4.104, 12.07], [8.512, 10.058, 14.701], [0.525, 0.728, 16.237], [1.692, 8.667, 13.874], [0.352, 5.603, 15.924], [7.542, 7.068, 12.892], [0.973, 8.178, 15.888], [4.689, 4.784, 15.989], [4.7, 0.354, 14.306], [7.653, 7.074, 17.822], [6.402, 7.191, 20.946], [8.719, 7.453, 15.272], [1.149, 2.157, 13.978], [6.192, 3.436, 13.364], [4.002, 10.364, 20.509], [8.448, 6.767, 10.461], [6.566, 1.25, 15.227]]}, "structure_after_r2SCAN": {"cell_angstrom": [10.5, 10.5, 30.0], "elements": "O O Si Si O O O O O Si O O O Si Si Si O O Si O Si O O Si O Si O Si O O O O O O O Si Si O Si O Si Si Si O O O Si Si O Si O O O O Si O O Si O O O O O O Si O O O O O Si O Hf O O O O Hf Hf Hf O O O O O Hf O Hf O Hf O O O O Hf Hf O O Hf O O O Hf Hf Hf O O O O Hf O O Hf O O Hf Hf O O O O O O O O Hf O Hf O O O O Hf O O O Hf Hf O Hf O O Hf O Ba Ba O Eu Ba O O Ba Eu Ba O O Ba O O O O", "tags": "01011100010100111110101100111011011000000010000101000001101110110101001122121222111121212111222212121112122211222112112212211112111212212221121211111111111111111", "positions_angstrom": [[4.548, 9.423, 6.493], [9.906, 3.466, 9.588], [1.286, 8.733, 9.102], [0.568, 2.338, 10.025], [2.396, 2.787, 19.258], [3.571, 0.598, 10.507], [8.358, 1.677, 8.664], [8.595, 7.397, 7.957], [8.01, 4.345, 7.769], [4.259, 6.823, 10.429], [7.079, 8.586, 6.004], [-0.019, 1.218, 11.01], [4.397, 6.359, 8.88], [4.321, 5.8, 7.384], [3.202, 9.652, 11.099], [9.393, 1.999, 16.957], [9.475, 9.203, 10.114], [5.761, 6.496, 11.027], [7.188, 6.88, 14.374], [0.946, 1.65, 8.646], [9.359, 7.7, 9.41], [2.76, 8.645, 8.415], [6.248, 1.051, 10.058], [4.423, 3.368, 12.684], [8.089, 6.135, 5.778], [7.242, 4.876, 6.424], [8.184, 0.397, 11.623], [3.497, 2.16, 10.129], [0.032, 9.626, 18.474], [6.336, 0.711, 5.522], [5.831, 10.524, 12.59], [2.966, 6.125, 11.112], [6.229, 2.314, 7.561], [4.117, 8.431, 10.572], [0.823, 4.672, 12.351], [0.662, 1.818, 7.035], [0.393, 9.435, 6.428], [3.767, 2.085, 8.496], [6.037, 2.273, 5.963], [2.039, 2.406, 6.459], [8.977, 3.139, 8.233], [6.831, 1.205, 8.562], [9.662, 10.321, 11.32], [0.237, 0.528, 6.129], [6.647, 10.227, 7.941], [4.456, 2.57, 5.823], [3.451, 2.866, 7.078], [6.655, 10.483, 11.253], [1.895, 8.942, 5.986], [2.186, 5.524, 12.474], [9.952, 2.892, 6.95], [6.951, 3.549, 5.452], [3.434, 4.455, 7.36], [9.718, 8.455, 5.835], [8.378, 7.651, 6.37], [3.418, 4.611, 13.092], [2.027, 2.818, 10.517], [3.227, 8.516, 6.841], [5.843, 9.744, 18.44], [2.294, 10.498, 15.103], [3.195, 9.661, 12.685], [3.613, 6.975, 6.514], [7.812, 5.358, 14.302], [4.477, 3.09, 11.039], [6.135, 9.835, 6.443], [6.764, 8.96, 10.645], [0.512, 7.299, 9.279], [3.633, 2.146, 13.398], [0.296, 9.447, 8.041], [5.799, 5.492, 6.818], [7.033, 7.493, 11.259], [1.65, 9.365, 10.55], [0.446, 0.687, 22.673], [4.281, 9.441, 22.194], [1.614, 4.216, 16.498], [9.578, 0.691, 24.146], [0.358, 7.92, 20.567], [8.283, 2.436, 23.773], [0.445, 7.687, 22.672], [8.283, 9.435, 23.776], [1.952, 6.685, 13.574], [-0.106, 4.13, 20.435], [2.446, 5.467, 19.307], [8.239, 0.511, 20.057], [4.326, 7.69, 24.152], [1.113, 9.992, 16.68], [7.138, 0.686, 24.201], [4.071, 6.15, 20.05], [1.558, 2.437, 22.389], [9.422, 6.076, 19.905], [5.095, 4.188, 20.432], [8.661, 2.616, 13.7], [9.579, 7.69, 24.146], [7.138, 4.187, 24.2], [3.03, 9.435, 23.777], [5.695, 7.687, 22.678], [-0.12, 5.78, 18.257], [9.531, 5.943, 22.189], [9.357, 9.388, 20.108], [6.806, 2.437, 22.39], [8.149, 0.993, 17.288], [8.913, 3.323, 16.204], [6.293, 4.211, 18.58], [0.446, 4.187, 22.672], [4.721, 9.408, 20.074], [7.137, 7.686, 24.203], [4.326, 0.689, 24.15], [6.807, 5.938, 22.389], [5.229, 2.324, 18.487], [3.996, 2.234, 20.094], [6.809, 9.436, 22.39], [4.327, 4.189, 24.152], [3.03, 5.936, 23.778], [5.692, 7.014, 14.926], [-0.226, 2.452, 18.277], [3.031, 2.436, 23.779], [7.184, 3.277, 14.914], [6.287, 4.174, 16.586], [9.531, 9.441, 22.189], [4.28, 5.942, 22.195], [7.687, 2.821, 19.359], [9.578, 4.188, 24.144], [1.885, 4.188, 24.2], [10.205, 9.719, 12.693], [3.16, 8.068, 19.963], [6.754, 1.013, 18.757], [2.572, 9.656, 17.929], [5.695, 0.686, 22.678], [5.616, 0.747, 20.588], [7.771, 5.402, 19.111], [5.038, 5.863, 18.337], [1.886, 0.686, 24.201], [1.23, 4.199, 18.43], [9.531, 2.442, 22.187], [1.559, 9.437, 22.386], [0.304, 0.586, 20.595], [8.282, 5.937, 23.774], [5.694, 4.187, 22.678], [4.279, 2.442, 22.194], [9.458, 2.26, 20.116], [8.382, 7.823, 19.63], [1.885, 7.687, 24.199], [1.746, 9.49, 19.709], [1.558, 5.937, 22.388], [8.583, 4.334, 11.98], [8.212, 10.396, 14.474], [-0.106, 1.058, 16.054], [1.435, 8.808, 13.713], [-0.343, 5.958, 15.702], [7.398, 7.505, 12.82], [0.578, 8.432, 15.707], [4.0, 5.348, 15.804], [4.454, 0.396, 14.3], [6.863, 7.539, 17.591], [5.569, 7.665, 20.591], [8.17, 7.785, 15.306], [1.048, 2.596, 14.239], [5.879, 3.69, 13.265], [3.159, 10.825, 20.219], [8.384, 6.882, 10.46], [6.246, 1.523, 15.118]]}, "run_times": ["melt and quench of 2 cells with the learned potential PET-MAD, 64 runs (161 atoms): 1,944 to 5,264 s each on 4 vCPUs (AMD EPYC, Intel Xeon).", "r²SCAN relaxation in VASP, 128 runs (161 atoms): 1,142 to 6,429 s each on 16 vCPUs (AMD EPYC, Intel Xeon).", "HSE06 single point in VASP, 4 runs (161 atoms): 1,401 to 2,580 s each on 16 vCPUs (AMD EPYC)."]}